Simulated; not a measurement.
{"formula": "Mg3NiPd2", "space_group": "P4/mmm", "property": "Bader charges", "method": {"name": "r²SCAN, with Bader's analysis of the density", "program": "our DFT code", "known_error": "In our tests on over 100 crystals, our DFT code's and VASP's mean charges of an element differed by 0.01 e in the median, and by about 0.3 e at most, in perchlorates, where our DFT code's match a calculation with all the electrons."}, "notes": ["A Bader charge is not an oxidation state: in a salt it's usually smaller, and in an alloy it also counts how the atoms share the space.", "Our own script averages the atoms' charges, and gives any maximum of the density on a bond between two like atoms of a non-metal or metalloid to those atoms.", "Electrons between the atoms, as in an electride, count as an atom's unless the density has a maximum there."], "caution": "The crystal's structure or ground state is in some doubt; see the notes after the results.", "values": {"mean_charges_e": {"Mg": 1.57, "Ni": -1.57, "Pd": -1.58}, "mean_basin_volumes_Å3": {"Mg": 5.5, "Ni": 22.9, "Pd": 25.5}}, "structure": {"cell": {"a": 3.067, "c": 9.599}, "sites": [["Mg", "1a", 0, 0, 0], ["Mg", "2g", 0, 0, 0.3432], ["Ni", "1d", 0.5, 0.5, 0.5], ["Pd", "2h", 0.5, 0.5, 0.1718]], "relaxed_in": "r²SCAN", "starting_structure": "a calculated one from the Alexandria database"}, "ground_state": {"method": "r²SCAN", "program": "our DFT code", "energy_above_hull_meV_per_atom": 31, "magnetic_order": "ferromagnetic", "kind_of_order_is_decided_in_this_method": false}, "notes_on_the_results": {"notes": ["The remaining notes are on the crystal's structure and ground state.", "The magnetic order is undecided, since the lowest states are too close to rank with confidence. DFT often gives a metal weak moments that the real one lacks, so this one's may not be real."]}, "run_times": {"this_property": ["Our DFT code, r²SCAN single point with Bader charges (6 atoms, 972 k-points, spin-polarised): 51 s on 4 vCPUs (AMD EPYC)."]}}